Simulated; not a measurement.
{"formula": "YPO4", "space_group": "I4_1/amd", "property": "relaxed structure and ground state", "method": {"name": "BLYP", "program": "dft", "in_general": "The crystal is relaxed with density functional theory in a plane-wave PAW code, using BLYP, a GGA functional, with spin. DFT starts from a learned potential's guess (PET-MAD or PET-OMat) where that lies near the starting structure, and from the starting structure too where the guess goes far. A few collinear magnetic orders are tried wherever a moment survives, and the relaxation keeps the starting symmetry unless such an order lowers it. All this is at 0 K, for perfectly ordered crystals, without zero-point energy, spin–orbit coupling, a Hubbard U or long-range dispersion forces."}, "values": {"volume_Å3_per_atom": 12.57, "density_g_per_cm3": 4.05, "formation_energy_eV_per_atom": -3.072, "band_gap_eV": 5.8, "least_direct_gap_eV": 5.85, "magnetic_order": "none"}, "structure": {"origin_choice": 2, "cell": {"a": 7.026, "c": 6.11}, "sites": [["Y", "4a", 0, 0.75, 0.125], ["P", "4b", 0, 0.25, 0.375], ["O", "16h", 0, 0.0768, 0.215]], "relaxed_in": "BLYP", "starting_structure": "a measured one from the Crystallography Open Database", "before_relaxation": {"space_group": "I4_1/amd", "origin_choice": 2, "cell": {"a": 6.882, "c": 6.018}, "sites": [["Y", "4a", 0, 0.75, 0.125], ["P", "4b", 0, 0.25, 0.375], ["O", "16h", 0, 0.0749, 0.2147]]}}, "measured": ["Measured at an unlisted temperature: a = 6.882 Å and c = 6.018 Å (Milligan et al., Inorganica Chimica Acta 60, 39, 1982; COD 1530427). The relaxed volume is 5.8% larger. In the measured cell, the relaxed fractional coordinates put every atom within 0.02 Å of its measured place."], "notes_on_the_results": {"notes": ["Relaxed YPO₄: space group I4_1/amd, 12 atoms in the primitive cell, 12.57 Å³ per atom, 4.05 g/cm³", "Neighbours: Y has 8 O (4 at 2.36 and 4 at 2.41 Å) [distorted YO₈ triangular dodecahedron]. P has 4 O at 1.56 Å. O has 1 P at 1.56 Å and 2 Y at 2.36 and 2.41 Å. The shortest Y–Y distance is 3.83 Å.", "Formation energy: −3.072 eV per atom, from hcp Y (space group P6_3/mmc), black P (space group Cmce; measured enthalpies usually start from red P or else from white P, which lies higher) and O₂ molecules.", "Magnetism: no moments survive from a start with parallel spins.", "Band gap (BLYP): 5.80 eV, indirect, from Γ to a point near k = (0.36, 0.36, 0). The least direct gap is 5.85 eV, at Γ. Here k is in the reciprocal axes of the conventional cell."]}, "run_times": {"this_calculation": ["BLYP single point, 2 runs (12 atoms): 4 s (4×4×4 k-mesh, spin-polarised) and 4 s (256 k-points) on 4 vCPUs (AMD EPYC).", "BLYP relaxation (12 atoms, 4×4×4 k-mesh, 7 steps): 5 s on 4 vCPUs (AMD EPYC).", "BLYP single point with band energies, 3 runs (12 atoms, 4×4×4 k-mesh): from 4 s (bands at 10 k-points) to 6 s (bands at 24 k-points) on 4 vCPUs (AMD EPYC), summing to 15 s.", "Together these used 1.9 vCPU-minutes."]}}